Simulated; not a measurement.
{"formula": "Y6AlSi2", "space_group": "Immm", "property": "magnetic moments under pressure", "method": {"name": "r²SCAN, from cells of slightly less and more volume with the shape and atoms relaxed, at 0 K", "program": "dft", "known_error": "In our tests of r²SCAN on three strongly magnetic metals, the net moment's fall with pressure was within 12% of the measured one in two of them, but three times too small in YFe₂, and in 29 crystals whose d ln m/d ln V was 1 or more, another meta-GGA found no magnetic order in half, and typically differed by a factor of two in the rest."}, "caution": "The crystal's structure or ground state is in some doubt; see the notes after the results.", "values": {"log_moment_slope_with_log_volume": null, "hydrostatic_bulk_modulus_GPa": 62.6}, "structure": {"cell": {"a": 9.509, "b": 9.657, "c": 10.226}, "sites": [["Y", "8l", 0, 0.1985, 0.2424], ["Y", "8m", 0.2959, 0, 0.3222], ["Y", "8n", 0.2715, 0.1804, 0], ["Al", "2a", 0, 0, 0], ["Al", "2c", 0.5, 0.5, 0], ["Si", "4g", 0, 0.3657, 0], ["Si", "4j", 0.5, 0, 0.1161]], "relaxed_in": "r²SCAN", "starting_structure": "a calculated one from the Alexandria database"}, "ground_state": {"method": "r²SCAN", "program": "dft", "energy_above_hull_meV_per_atom": 6, "magnetic_order": "ferromagnetic", "kind_of_order_is_decided_in_this_method": false}, "notes_on_the_results": {"notes": ["With 2% less and more volume (steps of 0.02 in ln V), and the shape and atoms relaxed, in the same magnetic order, the pressure changes by +1.30 and −1.21 GPa, which is a bulk modulus of 62.6 GPa. Each 1% of volume changes a by 0.33%, b by 0.34% and c by 0.34%.", "The moments are too weak for a slope, at 0.047 μB per atom. From the squeezed cell to the stretched one, the integral of the spin density's size is 0.048, 0.047 and 0.045 μB per atom.", "The remaining notes are on the crystal's structure and ground state.", "DFT often gives a metal weak moments that the real one lacks, so this one's may not be real."]}, "run_times": {"this_property": ["r²SCAN relaxation in a fixed cell, 8 runs (18 atoms, 192 k-points, spin-polarised): from 78 s (3 steps) to 2.5 min (5 steps) on 16 vCPUs (AMD EPYC), summing to 15 min."]}}